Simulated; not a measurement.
{"formula": "Y3Sc2Ga3O12", "space_group": "Ia-3d", "property": "refractive index and optical absorption", "method": {"name": "r²SCAN by independent particles, moved to HSE06's gap, without excitons, local fields, phonons or spin–orbit coupling", "program": "dft", "known_error": "In our tests on 54 crystals with direct gaps over 1.2 eV, it missed the refractive index measured below the gap by 3% on average, while Abbe numbers were about a quarter too high, and absorption near the edge was often only half the measured."}, "notes": ["The remaining notes are on the crystal's structure and ground state.", "The gap in r²SCAN is typically 20 to 30% too narrow, by our tests."], "structure": {"cell": {"a": 12.482}, "sites": [["Y", "24c", 0.125, 0, 0.25], ["Sc", "16a", 0, 0, 0], ["Ga", "24d", 0.375, 0, 0.25], ["O", "96h", 0.0282, 0.0586, 0.6546]], "relaxed_in": "r²SCAN", "starting_structure": "a calculated one from the Materials Project"}, "values": {"refractive_index_at_long_wavelengths": 1.9, "electronic_permittivity": 3.63, "refractive_index_at_589_nm": 1.93, "abbe_number": 47, "onset_of_direct_absorption_at_1_per_μm_eV": 5.53, "onset_above_band_gap_eV": 0.02, "onset_of_direct_absorption_at_10_per_μm_eV": 7.03, "direct_absorption_at_589_nm_per_μm": 0, "efficiency_of_an_ideal_solar_cell_0.5_μm_thick_by_direct_absorption_percent": 0.0}, "measured": ["Measured: refractive index 1.92 (garnet, at 1064 nm)."], "ground_state": {"method": "r²SCAN", "program": "dft", "energy_above_hull_meV_per_atom": 0, "magnetic_order": "none"}, "notes_on_the_results": {"notes": ["Every transition is moved up by 1.13 eV, which makes the least direct gap 5.51 eV, as in HSE06. That is also its band gap.", "The transition across r²SCAN's least direct gap, at Γ, is allowed: its Kane energy 2|p|²/m is 4.23 eV, as a mean over polarisations. That is summed over the 3 transitions within about 0.03 eV of the lowest.", "Up to 13 eV, the mean ε₂, smoothed by 0.1 eV, has peaks of 4.9 at 8.1 eV and 5.7 at 10.9 eV.", "The onsets share the error of HSE06's gap. In our tests on crystals other than halides to which it gave 4 to 6 eV, HSE06 missed 14 measured band gaps by 0.4 eV on average, nearly always too narrow, and 28 edges of absorption by as much, either way."]}, "run_times": {"this_property": ["HSE06 single point (80 atoms, 2×2×2 k-mesh): 61 s on 32 vCPUs (AMD EPYC).", "r²SCAN single point with independent-particle optics (80 atoms, 3×3×3 k-mesh, 649 bands, k·p interpolation between the k-points): 1.9 min on 16 vCPUs (Intel Xeon).", "r²SCAN single point with independent-particle optics (80 atoms, 3×3×3 k-mesh, 1 k-point for the optics, 229 empty bands): 57 s on 16 vCPUs (Intel Xeon).", "Together these used 77 vCPU-minutes."]}}